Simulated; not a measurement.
{"formula": "PuOs2Si2", "space_group": "I4/mmm", "property": "optical response and colour of a metal", "method": {"name": "r²SCAN", "program": "dft", "known_error": "In our tests on 21 metals, its reflectance near 633 nm missed the measured one by 4 percentage points in the median, but by 19 to 28 in copper, TiN and AuAl₂, and in an earlier test by 38 in VN."}, "notes": ["The spectrum is that of independent particles, without local fields or spin–orbit coupling. The free electrons' damping isn't calculated, but taken as 0.1 eV. The transitions between bands are smeared by 0.1 eV, and their lifetimes, which would smooth peaks and dips, are left out.", "A reflectance is a flat surface's at normal incidence, and the colour is that of its mirror reflection in daylight. They and ε are means over polarisations. The film is free-standing and has that mean ε, and the sunlight is AM1.5G. The sphere is far smaller than the wavelength, and a value for a range is a mean over photon energy.", "These are the figures of the magnetic order that is given, and can change much with that order. The plasma energy and colour can be far off if the moments are false. Correlation, which makes the electrons of a narrow f band heavier, is left out, so the real plasma energies are probably lower. r²SCAN misplaces the f levels of Pu, so the transitions from or to them are unreliable.", "The lowest plasmon is taken as the first energy at which ε₁ rises through zero with an ε₂ under 2, or under 5 if that zero is sharp. The strongest peak of energy loss can lie far higher. Over 8 eV ε₁ often grazes zero, so the plasmon can be many eV wide, and another zero could have counted. Its energy hasn't been tested against measurement.", "The remaining notes are on the crystal's structure and ground state.", "A partly filled 5f shell has several states in r²SCAN, and a calculation can end in one that is up to 0.1 eV per atom above the lowest, with another gap and another ranking of the magnetic orders. In our tests, r²SCAN's volumes for metals with moments on plutonium ran from 6% too small to 10% too large.", "The ground state's moments on plutonium are the spins alone, without the orbital moments that spin–orbit coupling brings. The real moments on plutonium, and their order, may be quite different, and in many such metals they vanish.", "DFT can miss strong correlation in the 5f bands of plutonium, so the real states at the Fermi level may be quite different.", "r²SCAN can give a metal moments that are too large, or that the real one lacks, and can choose the wrong order."], "values": {"unscreened_plasma_energy_of_free_electrons_eV": 3.46, "least_unscreened_plasma_energy_over_polarisations_eV": 3.4, "polarisation_of_plasmon_and_onset": "none, as they are those of the mean ε", "lowest_plasmon_eV": 18.25, "interband_onset_eV": null, "reflectance_percent": {"450 nm": 43, "550 nm": 42, "633 nm": 45, "650 nm": 46}, "permittivity_at_633_nm": {"ε1": 2.4, "ε2": 14}, "interband_ε2": {"0.5 eV": 24, "0.75 eV": 33, "1 eV": 35, "1.25 eV": 33, "1.5 eV": 24, "2 eV": 14, "3 eV": 13, "5 eV": 9.3}, "colour_CIELAB": {"L*": 71, "a*": 3, "b*": 0, "C*": 3}, "sunlight_absorbed_by_an_opaque_piece_percent": 49, "daylight_through_a_10_nm_film_percent": 34, "width_of_hyperbolic_range_eV": 0.0, "absorption_of_a_small_sphere_in_water_um2_per_um3": {"400 to 700 nm": 15, "700 to 1350 nm": 5.7}, "mean_interband_ε2_from_800_to_2500_nm": 31}, "structure": {"cell": {"a": 4.154, "c": 9.841}, "sites": [["Pu", "2a", 0, 0, 0], ["Os", "4d", 0, 0.5, 0.25], ["Si", "4e", 0, 0, 0.3699]], "relaxed_in": "r²SCAN", "starting_structure": "a calculated one from the Materials Project"}, "ground_state": {"method": "r²SCAN", "program": "dft", "energy_above_hull_meV_per_atom": 0, "magnetic_order": "ferromagnetic"}, "notes_on_the_results": {"notes": ["The free electrons' plasma energy is 3.46 eV (3.5 across c and 3.4 along c). The mean ε₁ first rises through zero at 0.54 eV, but with an ε₂ of 32 that is too damped to count as a plasmon. The lowest zero that is sharp, or has little loss, is the plasmon at 18.25 eV.", "Up to 8 eV, the mean ε₂ of the transitions between bands has a local peak of 37 at 0.9 eV. It is already over 1 at 0.3 eV, the lowest energy that is looked at, so no onset is given. A clear window, in which it stays under 1 just above the plasmon, is looked for only where the plasmon lies under 5 eV.", "At 633 nm, depending on the polarisation, it reflects 42% across c and 51% along c, a contrast of 10 points by the unrounded values.", "The absorption of a small sphere of it in water has no strong, clear peak between 0.5 and 5 eV, but rises to 41 μm² per μm³ by 5 eV. The sphere's plasmon needs ε₁ near −3.5 and a small ε₂.", "From 7.66 eV to 8 eV, the highest that is looked at, ε₁ is negative for one polarisation and positive for another, and that is the widest of several such stretches. But to count as hyperbolic it has to be larger in size than ε₂ in both, and no such range is 0.05 eV wide. Within that stretch it comes nearest at 7.80 eV, where ε is 1.5 + 8.1i across c and −0.74 + 8.3i along c."]}, "run_times": {"this_property": ["r²SCAN single point with independent-particle optics (5 atoms, 1,152 k-points, 48 empty bands, spin-polarised): 22 min on 4 vCPUs (AMD EPYC)."]}}